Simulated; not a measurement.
{"formula": "Au2(Se6)(AsF6)2", "space_group": "P-1", "property": "electric field gradients and quadrupole couplings", "method": {"name": "r²SCAN+rVV10", "program": "dft", "known_error": "These runs use's own PAW data, which differ from the ground state's."}, "notes": ["The gradients are for atoms at rest. Vzz is the tensor's principal value of largest size. A coupling is the size of eQVzz/h, for the isotope's tabulated quadrupole moment Q (Stone, IAEA, INDC(NDS)-0833, 2021). A site's number counts its element's sites in the structure's order.", "Spin–orbit coupling is left out, which can move the gradients at and beside Au. In our tests it moved some heavy elements' by next to nothing, and Bi's in Bi₂Se₃ by over half.", "The remaining notes are on the crystal's structure and ground state.", "In our tests on compounds of Rh, Ir, Pd, Pt or Au with oxygen or a halogen, the gap in r²SCAN+rVV10 was typically 30 to 50% narrower than HSE06's, which may itself be too wide."], "values": {"sites": {"Au1": {"Vzz_1e21_V_per_m2": -39.0, "asymmetry": 0.24, "Vzz_axis": "towards a neighbouring Se", "isotope": "197Au", "quadrupole_coupling_size_MHz": 516, "highest_NQR_line_MHz": 260}, "Au2": {"Vzz_1e21_V_per_m2": -35.7, "asymmetry": 0.27, "Vzz_axis": "towards a neighbouring Se", "isotope": "197Au", "quadrupole_coupling_size_MHz": 472, "highest_NQR_line_MHz": 239}, "As": {"Vzz_1e21_V_per_m2": 0.7, "asymmetry": 0.06, "isotope": "75As", "quadrupole_coupling_size_MHz": 5.23, "highest_NQR_line_MHz": 2.62}, "Se1": {"Vzz_1e21_V_per_m2": -45.5, "asymmetry": 0.3}, "Se2": {"Vzz_1e21_V_per_m2": -39.6, "asymmetry": 0.29}, "Se3": {"Vzz_1e21_V_per_m2": -68.5, "asymmetry": 0.3}, "F1": {"Vzz_1e21_V_per_m2": 19.1, "asymmetry": 0.04}, "F2": {"Vzz_1e21_V_per_m2": 19.2, "asymmetry": 0.02}, "F3": {"Vzz_1e21_V_per_m2": 19.5, "asymmetry": 0.04}, "F4": {"Vzz_1e21_V_per_m2": 19.5, "asymmetry": 0.02}, "F5": {"Vzz_1e21_V_per_m2": 19.4, "asymmetry": 0.07}, "F6": {"Vzz_1e21_V_per_m2": 18.9, "asymmetry": 0.13}}}, "structure": {"cell": {"a": 5.499, "b": 8.812, "c": 9.092, "alpha": 58.27, "beta": 82.09, "gamma": 85.14}, "sites": [["Au", "1a", 0, 0, 0], ["Au", "1e", 0.5, 0.5, 0], ["As", "2i", 0.0201, 0.7002, 0.6093], ["Se", "2i", 0.341, 0.0258, 0.7795], ["Se", "2i", 0.3846, 0.2221, 0.0364], ["Se", "2i", 0.4569, 0.7402, 0.2351], ["F", "2i", 0.0501, 0.5155, 0.2163], ["F", "2i", 0.0924, 0.3474, 0.5314], ["F", "2i", 0.1015, 0.9087, 0.4309], ["F", "2i", 0.1228, 0.7496, 0.7527], ["F", "2i", 0.2718, 0.2235, 0.3564], ["F", "2i", 0.314, 0.6248, 0.5778]], "relaxed_in": "r²SCAN+rVV10", "starting_structure": "a guess, made by putting other elements into another crystal's structure, and relaxing or resizing it with learned potentials"}, "ground_state": {"method": "r²SCAN+rVV10", "program": "dft", "energy_above_hull_meV_per_atom": 0, "magnetic_order": "none"}, "notes_on_the_results": {"notes": ["By Löwdin's projections in the DFT code, Au1's d orbitals hold 9.74 electrons, and dxy + dx²−y² − (dxz + dyz)/2 − dz² is +0.16, with z along the axis of Vzz; Au2's d orbitals hold 9.71 electrons, and dxy + dx²−y² − (dxz + dyz)/2 − dz² is +0.21, with z along the axis of Vzz. These counts move charge from anions to cations, so they compare only between sites with like neighbours, and to about 0.03 electron. A positive imbalance makes Vzz more positive, but uneven p orbitals, which aren't counted, often outweigh it.", "The gradient at Au1 and Au2 is less sure than the known error says. Those of linear gold(I) were 11 to 38% too small, and those of square-planar gold(III) up to 1.9 mm/s off, most of all where the measured one is near zero."]}, "run_times": {"this_property": ["r²SCAN+rVV10 single point with electric field gradients (22 atoms, 112 k-points): 2.5 min on 4 vCPUs (Intel Xeon).", "r²SCAN+rVV10 single point (22 atoms, 112 k-points): 37 s on 16 vCPUs (AMD EPYC).", "Together these used 20 vCPU-minutes."]}}